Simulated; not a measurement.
{"formula": "Ba2MgGa2P4", "space_group": "C2/m", "property": "elastic stiffness", "method": {"name": "r²SCAN, from the stresses under strains of about 1% with the atoms relaxed, at 0 K", "program": "dft", "known_error": "In our tests of r²SCAN on semiconductors and insulators without moments, the bulk modulus was typically 6% from the measured one (167 crystals), and the shear modulus 4%, mostly too high (57)."}, "notes": ["The constants are the independent ones, in Voigt's notation, with x along a and y in the plane of a and b.", "The first three moduli are a polycrystal's, as Hill's means of Reuss's and Voigt's bounds, and they give the sound speeds and the Debye temperature. The hydrostatic bulk modulus is a single crystal's, in the limit of zero pressure. The minimum conductivity is Cahill's estimate of what vibrations alone would carry in the same solid fully disordered, at high temperature, and isn't the crystal's.", "An elastically stable crystal can still have unstable vibrations."], "structure": {"cell": {"a": 15.57, "b": 3.944, "c": 7.37, "beta": 108.85}, "sites": [["Ba", "4i", 0.1223, 0, 0.5443], ["Mg", "2a", 0, 0, 0], ["Ga", "4i", 0.3335, 0, 0.0152], ["P", "4i", 0.214, 0, 0.1839], ["P", "4i", 0.4794, 0, 0.2307]], "relaxed_in": "r²SCAN", "starting_structure": "a calculated one from the Alexandria database"}, "values": {"bulk_modulus_GPa": 53.2, "shear_modulus_GPa": 30.4, "young_modulus_GPa": 76.5, "poisson_ratio": 0.26, "elastically_stable": true, "elastic_constants_GPa": {"C11": 77.4, "C12": 24.1, "C13": 32.1, "C22": 130, "C23": 29.1, "C33": 112, "C44": 24.7, "C55": 30.3, "C66": 27.2, "C15": -1.5, "C25": 1.5, "C35": 5.0, "C46": 8.0}, "density_g_per_cm3": 4.36, "hydrostatic_bulk_modulus_GPa": 52.1, "bulk_modulus_bounds_GPa": [52.1, 54.4], "shear_modulus_bounds_GPa": [28.7, 32.0], "universal_anisotropy_index": 0.62, "bulk_over_shear_modulus": 1.75, "young_moduli_along_x_y_z_GPa": [65.9, 118, 94.8], "linear_compressibilities_along_x_y_z_per_TPa": [9.31, 4.87, 5.02], "longitudinal_sound_speed_km_per_s": 4.64, "transverse_sound_speed_km_per_s": 2.64, "mean_sound_speed_km_per_s": 2.93, "debye_temperature_K": 304, "minimum_lattice_thermal_conductivity_W_per_m_K": 0.67}, "ground_state": {"method": "r²SCAN", "program": "dft", "energy_above_hull_meV_per_atom": 72, "magnetic_order": "none"}, "notes_on_the_results": {"notes": ["The remaining notes are on the crystal's structure and ground state.", "At its size, the gap in r²SCAN is typically 20 to 40% too narrow, by our tests, and can be under half the real one."]}, "run_times": {"this_property": ["r²SCAN relaxation in a fixed cell for the elastic constants, 9 runs (9 atoms, 288 k-points): from 13 s (3 steps) to 30 s (5 steps) on 16 vCPUs (AMD EPYC), summing to 3.1 min."]}}